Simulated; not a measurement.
{"formula": "C8H7BrO", "space_group": "Cc", "property": "band gap under pressure", "method": {"name": "r²SCAN+rVV10, from cells of slightly less and more volume with the shape and atoms relaxed, at 0 K", "program": "dft", "known_error": "In our tests of r²SCAN on nine mostly stiff crystals without moments, the gap's dE/d ln V was on average 1.0 eV from the measured one and its dE/dP 7 meV per GPa, though a soft crystal's error per GPa can be many times that."}, "notes": ["Its molecules, chains or layers are only weakly bound to one another, so the modulus, and any slope per GPa, is rough.", "The remaining notes are on the crystal's structure and ground state.", "In a crystal of molecules, the gap in r²SCAN+rVV10 was typically 35 to 45% narrower than by G₀W₀ in our tests."], "caution": "Some of these results are doubtful; see the notes after them.", "structure": {"cell": {"a": 18.412, "b": 6.743, "c": 5.795, "beta": 95.91}, "sites": [["C", "4a", 0, 0.1784, 0], ["C", "4a", 0.0335, 0.3209, 0.5731], ["C", "4a", 0.0723, 0.1932, 0.9543], ["C", "4a", 0.0898, 0.2627, 0.7397], ["C", "4a", 0.1667, 0.2711, 0.6826], ["C", "4a", 0.226, 0.2254, 0.8719], ["C", "4a", 0.4452, 0.2629, 0.3315], ["C", "4a", 0.4611, 0.1904, 0.1175], ["H", "4a", 0.0476, 0.3758, 0.4079], ["H", "4a", 0.1147, 0.1517, 0.0891], ["H", "4a", 0.2263, 0.0659, 0.909], ["H", "4a", 0.2175, 0.3027, 1.0321], ["H", "4a", 0.2787, 0.2663, 0.8172], ["H", "4a", 0.4175, 0.1447, -0.0116], ["H", "4a", 0.4864, 0.3776, 0.6651], ["O", "4a", 0.1804, 0.3091, 0.4847], ["Br", "4a", 0.3468, 0.2813, 0.398]], "relaxed_in": "r²SCAN+rVV10", "starting_structure": "a measured one from the Crystallography Open Database"}, "values": {"gap_slope_with_pressure_meV_per_GPa": -76.9, "gap_slope_with_log_volume_eV": 0.88, "least_direct_gap_slope_with_log_volume_eV": 0.45, "hydrostatic_bulk_modulus_GPa": 11.5}, "ground_state": {"method": "r²SCAN+rVV10", "program": "dft", "energy_above_hull_meV_per_atom": 197, "band_gap_eV": 3.37, "magnetic_order": "none"}, "notes_on_the_results": {"notes": ["With 2% less and more volume (steps of 0.02 in ln V), and the shape and atoms relaxed, the pressure changes by +0.25 and −0.21 GPa, which is a bulk modulus of 11.5 GPa. Each 1% of volume changes a by 0.23%, b by 0.52% and c by 0.23%, and the angles too.", "The r²SCAN+rVV10 gap changes by −18 meV when squeezed and by +17 meV when stretched, so dE/d ln V is 0.88 eV and dE/dP is −76.9 meV per GPa.", "The least direct gap changes by −10 meV when squeezed and by +9 meV when stretched, so its dE/d ln V is 0.45 eV and its dE/dP is −39.6 meV per GPa.", "A slope of under 1 eV in the volume is within the method's error, so even its sign is unsure.", "The remaining notes are on the crystal's structure and ground state.", "Its volume ends 6% smaller than in the measured structure from which it began. The calculation leaves out thermal and zero-point expansion."]}, "run_times": {"this_property": ["r²SCAN+rVV10 relaxation in a fixed cell, 9 runs (34 atoms, 120 k-points): from 24 s (1 step) to 75 s (8 steps) on 16 vCPUs (Intel Xeon), summing to 7.3 min.", "r²SCAN+rVV10 single point with band energies, 3 runs (34 atoms, bands at 35 k-points): from 8 s to 14 s (both of those: 24 k-points) on 16 vCPUs (Intel Xeon), summing to 32 s.", "Together these used 2.1 vCPU-hours."]}}